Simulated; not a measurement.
{"formula": "Eu5Cd2Sb5F", "space_group": "Cmcm", "property": "Bader charges", "method": {"name": "r²SCAN+rVV10, with Bader's analysis of the density", "program": "our DFT code", "known_error": "In our tests on over 100 crystals, our DFT code's and VASP's mean charges of an element differed by 0.01 e in the median, and by about 0.3 e at most, in perchlorates, where our DFT code's match a calculation with all the electrons."}, "notes": ["Sites are numbered by element in the order of the structure's list, and are given only where an element's atoms differ by 0.05 e or more.", "A Bader charge is not an oxidation state: in a salt it's usually smaller, and in an alloy it also counts how the atoms share the space.", "Our own script averages the atoms' charges, and gives any maximum of the density on a bond between two like atoms of a non-metal or metalloid to those atoms.", "Electrons between the atoms, as in an electride, count as an atom's unless the density has a maximum there.", "The values leave out spin–orbit coupling.", "The remaining notes are on the crystal's structure and ground state.", "r²SCAN puts Eu's filled 4f levels too high, which narrows the gap of a compound of divalent Eu or closes it, and its volume can be 5% too small."], "caution": "The crystal's structure or ground state is in some doubt; see the notes after the results.", "structure": {"cell": {"a": 4.655, "b": 21.529, "c": 14.592}, "sites": [["Eu", "4a", 0, 0, 0], ["Eu", "4c", 0, 0.0937, 0.25], ["Eu", "4c", 0, 0.9004, 0.25], ["Eu", "8f", 0, 0.2697, 0.1206], ["Cd", "8f", 0, 0.3696, 0.5836], ["Sb", "4c", 0, 0.7064, 0.25], ["Sb", "8f", 0, 0.1509, 0.5237], ["Sb", "8f", 0, 0.4978, 0.6499], ["F", "4c", 0, 0.3447, 0.25]], "relaxed_in": "r²SCAN+rVV10", "starting_structure": "a measured one from the Crystallography Open Database"}, "values": {"mean_charges_e": {"Eu": 1.37, "Cd": 0.11, "Sb": -1.23, "F": -0.87}, "charges_of_unlike_sites_e": {"Eu1": 1.3, "Eu2": 1.3, "Eu3": 1.46, "Eu4": 1.38, "Sb1": -1.38, "Sb2": -1.3, "Sb3": -1.09}, "mean_basin_volumes_Å3": {"Eu": 21.4, "Cd": 23.4, "Sb": 39.4, "F": 14.8}}, "ground_state": {"method": "r²SCAN+rVV10", "program": "our DFT code", "energy_above_hull_meV_per_atom": 0, "magnetic_order": "ferromagnetic", "kind_of_order_is_decided_in_this_method": false}, "notes_on_the_results": {"notes": ["The remaining notes are on the crystal's structure and ground state.", "The magnetic order is undecided, since the lowest states are too close to rank with confidence.", "Spin–orbit coupling takes the ground state's density of states at the Fermi level from 0.33 to 0.81 per eV per atom. So large a change may come from a sharp peak, and is then unreliable.", "r²SCAN+rVV10 can choose the wrong magnetic order in a metal."]}, "run_times": {"this_property": ["Our DFT code, r²SCAN+rVV10 single point with Bader charges (26 atoms, 144 k-points, spin-polarised): 6.8 min on 16 vCPUs (Intel Xeon)."]}}